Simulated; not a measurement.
{"formula": "La8Au2Si", "space_group": "C2/m", "property": "Mössbauer parameters", "of": {"nucleus": "197Au"}, "method": {"name": "r²SCAN", "program": "dft", "known_error": "Those of linear gold(I) were 11 to 38% too small, and those of square-planar gold(III) up to 1.9 mm/s off, most of all where the measured one is near zero."}, "notes": ["Spin–orbit coupling is left out, which can move the gradients at and beside Au. In our tests it moved some heavy elements' by next to nothing, and Bi's in Bi₂Se₃ by over half.", "The line was fitted to shifts from −1.47 to +2.45 mm/s, so one outside that range may be further off."], "structure": {"cell": {"a": 19.334, "b": 5.235, "c": 7.175, "beta": 110.25}, "sites": [["La", "4i", 0.0875, 0, 0.4637], ["La", "4i", 0.1705, 0, 1.0027], ["La", "4i", 0.2998, 0, 0.6506], ["La", "4i", 0.4831, 0, 0.2166], ["Au", "4i", 0.3308, 0, 0.2627], ["Si", "2a", 0, 0, 0]], "relaxed_in": "r²SCAN", "starting_structure": "a calculated one from the Alexandria database"}, "values": {"sites": {"Au": {"isomer_shift_mm_per_s": null, "quadrupole_splitting_mm_per_s": 1.71, "Vzz_1e21_V_per_m2": 15.0, "asymmetry": 0.66, "Vzz_axis": "towards a neighbouring La"}}}, "ground_state": {"method": "r²SCAN", "program": "dft", "energy_above_hull_meV_per_atom": null, "magnetic_order": "none"}, "notes_on_the_results": {"notes": ["The parameters are for atoms at rest. Velocities are for the γ ray of 77.3 keV. The splitting has the sign of eQVzz, for the ground level's tabulated quadrupole moment Q of +547 mb (Stone, IAEA, INDC(NDS)-0833, 2021).", "At Au the isomer shift comes out as +6.62 mm/s.", "By Löwdin's projections in the DFT code, Au's d orbitals hold 9.49 electrons, and dxy + dx²−y² − (dxz + dyz)/2 − dz² is +0.01, with z along the axis of Vzz. These counts move charge from anions to cations, so they compare only between sites with like neighbours, and to about 0.03 electron. A positive imbalance makes Vzz more positive, but uneven p orbitals, which aren't counted, often outweigh it.", "The isomer shift is against a source in Pt, from the density at the nucleus by a straight line that is fitted to the measured shifts of 12 sites. It misses those by nearly a fifth of their range, so the shift isn't given as a value.", "The remaining notes are on the crystal's structure and ground state.", "We don't give the energy above the hull, which is in doubt."]}, "run_times": {"this_property": ["r²SCAN single point with electric field gradients (11 atoms, 576 k-points): 4.5 min on 4 vCPUs (Intel Xeon).", "r²SCAN single point with electric field gradients on a coarser k-mesh as a check (11 atoms, 315 k-points): 2.7 min on 4 vCPUs (Intel Xeon).", "r²SCAN single point (11 atoms, 315 k-points): 23 s on 16 vCPUs (AMD EPYC).", "Together these used 35 vCPU-minutes."]}}